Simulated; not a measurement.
{"formula": "Rb3LaY2S6", "space_group": "C2/m", "property": "Bader charges", "method": {"name": "r²SCAN+rVV10, with Bader's analysis of the density", "program": "our DFT code", "known_error": "In our tests on over 100 crystals, our DFT code's and VASP's mean charges of an element differed by 0.01 e in the median, and by about 0.3 e at most, in perchlorates, where our DFT code's match a calculation with all the electrons."}, "notes": ["A Bader charge is not an oxidation state: in a salt it's usually smaller, and in an alloy it also counts how the atoms share the space.", "Our own script averages the atoms' charges, and gives any maximum of the density on a bond between two like atoms of a non-metal or metalloid to those atoms.", "The remaining notes are on the crystal's structure and ground state.", "The gap in r²SCAN+rVV10 is typically 20 to 30% too narrow, by our tests."], "structure": {"cell": {"a": 7.153, "b": 12.389, "c": 7.976, "beta": 107.42}, "sites": [["Rb", "2a", 0, 0, 0], ["Rb", "4g", 0, 0.3355, 0], ["La", "2d", 0, 0.5, 0.5], ["Y", "4h", 0, 0.1668, 0.5], ["S", "4i", 0.2196, 0, 0.6957], ["S", "8j", 0.2384, 0.3271, 0.6963]], "relaxed_in": "r²SCAN+rVV10", "starting_structure": "a calculated one from the Alexandria database"}, "values": {"mean_charges_e": {"Rb": 0.8, "La": 1.92, "Y": 2.04, "S": -1.4}, "mean_basin_volumes_Å3": {"Rb": 27.6, "La": 21.2, "Y": 14.8, "S": 33.9}}, "ground_state": {"method": "r²SCAN+rVV10", "program": "our DFT code", "energy_above_hull_meV_per_atom": 7, "magnetic_order": "none"}, "run_times": {"this_property": ["Our DFT code, r²SCAN+rVV10 single point with Bader charges (12 atoms, 108 k-points): 11 s on 16 vCPUs (Intel Xeon)."]}}